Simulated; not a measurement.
{"formula": "Pt6Cu2In", "space_group": "P4_2/mnm", "property": "plasma frequency and Fermi velocity", "method": {"name": "r²SCAN", "program": "The DFT code and BoltzTraP2 26.3.1", "known_error": "In our tests on 28 metals, its plasma frequencies missed the measured ones by 13% in the median and were mostly too high, most of all in the magnets Fe and FeSn, at 1.7 and 2.6 times the measured."}, "notes": ["BoltzTraP2 interpolated the bands from 3456 irreducible k-points. The sums over the Fermi surface are at 300 K, without spin–orbit coupling. The plasma frequency is Drude's, unscreened. All electrons are taken to have one mean free path λ, which isn't calculated. Correlations that make electrons heavier are left out."], "values": {"plasma_frequency_eV": 3.76, "rms_fermi_velocity_1e5_m_per_s": 4.02, "resistivity_times_mean_free_path_1e-16_ohm_m2": 15.4, "lowest_plasma_frequency_eV": 3.7, "highest_plasma_frequency_eV": 3.87, "resistivity_times_mean_free_path_along_best_axis_1e-16_ohm_m2": 13.2, "resistivity_times_mean_free_path_along_worst_axis_1e-16_ohm_m2": 16.8}, "structure": {"cell": {"a": 8.305, "c": 3.904}, "sites": [["Pt", "4f", 0.3353, 0.3353, 0], ["Pt", "8i", 0, 0.3316, 0], ["Cu", "4g", 0.3254, 0.6746, 0], ["In", "2a", 0, 0, 0]], "relaxed_in": "r²SCAN", "starting_structure": "a calculated one from the Alexandria database"}, "ground_state": {"method": "r²SCAN", "program": "dft", "energy_above_hull_meV_per_atom": 37, "magnetic_order": "none"}, "notes_on_the_results": {"notes": ["The plasma frequency is 3.70 eV in the ab plane and 3.87 along c, with a root mean square of 3.76. On their own k-mesh, these sums have 0.50 states per eV and atom at the Fermi level.", "The resistivity times λ is 16.8 × 10⁻¹⁶ Ω m² in the ab plane and 13.2 along c, with a harmonic mean of 15.4."]}, "run_times": {"this_property": ["r²SCAN single point with band energies, 18 runs (18 atoms, 160 k-points): from 15 s (bands at 42 k-points) to 2.1 min (bands at 320 k-points) on 16 vCPUs, summing to 20 min.", "BoltzTraP2, band interpolation and Boltzmann transport, 5 runs (18 atoms, 10 bands): from 3 s (42 irreducible k-points) to 15 s (1,326 irreducible k-points) on 4 vCPUs (AMD EPYC), summing to 33 s.", "BoltzTraP2, band interpolation and Boltzmann transport (18 atoms, 10 bands, 3,456 irreducible k-points): 67 s on 32 vCPUs (Intel Xeon).", "Together these used 5.9 vCPU-hours."]}}